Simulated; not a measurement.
{"formula": "Ca3Mg2Au2P4", "space_group": "P-3m1", "property": "electric field gradients and quadrupole couplings", "method": {"name": "r²SCAN", "program": "dft", "known_error": "In our tests on 74 crystals, 83 quadrupole couplings of various elements lay typically 10% from the measured ones, and within 25% four times in five, though small ones can be far off."}, "notes": ["The gradients are for atoms at rest. Vzz is the tensor's principal value of largest size. A coupling is the size of eQVzz/h, for the isotope's tabulated quadrupole moment Q (Stone, IAEA, INDC(NDS)-0833, 2021). A site's number counts its element's sites in the structure's order. The gradients are calculated with harder PAW data than usual, which can change the gradients at elements other than Au by about a tenth.", "Spin–orbit coupling is left out, which can move the gradients at and beside Au. In our tests it moved some heavy elements' by next to nothing, and Bi's in Bi₂Se₃ by over half."], "caution": "The crystal's structure or ground state is in some doubt; see the notes after the results.", "structure": {"cell": {"a": 4.253, "c": 14.888}, "sites": [["Ca", "1a", 0, 0, 0], ["Ca", "2c", 0, 0, 0.266], ["Mg", "2d", "1/3", "2/3", 0.4369], ["Au", "2d", "1/3", "2/3", 0.8673], ["P", "2d", "1/3", "2/3", 0.1342], ["P", "2d", "1/3", "2/3", 0.6148]], "relaxed_in": "r²SCAN", "starting_structure": "a calculated one, made by putting other elements into a structure from the Materials Project or the Crystallography Open Database and relaxing it with the learned potential PET-OMat"}, "values": {"sites": {"Ca1": {"Vzz_1e21_V_per_m2": -0.12, "asymmetry": 0.0, "isotope": "43Ca", "quadrupole_coupling_size_MHz": 0.118, "highest_NQR_line_MHz": 0.025}, "Ca2": {"Vzz_1e21_V_per_m2": -0.12, "asymmetry": 0.0, "isotope": "43Ca", "quadrupole_coupling_size_MHz": 0.116, "highest_NQR_line_MHz": 0.025}, "Mg": {"Vzz_1e21_V_per_m2": 0.26, "asymmetry": 0.0, "isotope": "25Mg", "quadrupole_coupling_size_MHz": 1.27, "highest_NQR_line_MHz": 0.381}, "P1": {"Vzz_1e21_V_per_m2": -5.99, "asymmetry": 0.0}, "P2": {"Vzz_1e21_V_per_m2": 0.36, "asymmetry": 0.0}}}, "ground_state": {"method": "r²SCAN", "program": "dft", "energy_above_hull_meV_per_atom": 2, "magnetic_order": "none"}, "notes_on_the_results": {"notes": ["By Löwdin's projections, Au's d orbitals hold 9.61 electrons, and dxy + dx²−y² − (dxz + dyz)/2 − dz² is −0.07, with z along the axis of Vzz. These counts move charge from anions to cations, so they compare only between sites with like neighbours, and to about 0.03 electron. A positive imbalance makes Vzz more positive, but uneven p orbitals, which aren't counted, often outweigh it.", "The remaining notes are on the crystal's structure and ground state.", "The ground state's bands, in r²SCAN, touch or overlap only slightly, and that functional can close a real gap."]}, "run_times": {"this_property": ["r²SCAN single point with electric field gradients (11 atoms, 225 k-points, 800 eV cutoff): 24 s on 4 vCPUs (AMD EPYC).", "r²SCAN single point (11 atoms, 225 k-points): 14 s on 4 vCPUs (AMD EPYC).", "Together these used 2.5 vCPU-minutes."]}}